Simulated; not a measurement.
{"formula": "C20H28Cu3N4O16", "space_group": "P-1", "property": "surface energy and band edges", "of": {"face": "(1 0 0)", "terminations": ["H, with O (out of CO) at 0.24 Å, CH (out of C2H3N) at 0.94 Å, H at 1.21 Å, C at 1.33 Å, C at 1.45 Å, C at 1.57 Å, O at 1.66 Å, O at 1.83 Å, C at 2.16 Å, CH2N (out of C2H3N) at 2.68 Å, H at 3.08 Å, CO at 3.23 Å, H2O2 at 3.38 Å and CuO at 3.62 Å beneath it as cut", "H, with CH (out of C2H3N) at 0.93 Å, H at 1.21 Å, C at 1.45 Å, C at 1.57 Å, CH2N (out of C2H3N) at 2.68 Å, H at 3.09 Å, C (out of CO) at 3.22 Å, H2O2 at 3.38 Å and CuO at 3.62 Å beneath it as cut"]}, "method": {"name": "r²SCAN+rVV10 on a slab", "program": "dft"}, "notes": ["The cut isn't flat, but goes round some atoms.", "The cut breaks 2.3 Cu–O (2.02 to 2.31 Å) bonds per nm², besides 2.3 H···O (1.91 to 1.99 Å) hydrogen bonds, for the two new faces together.", "The slab's two sides differ, so its energy and stress are their means, and any pair of numbers is in the order of the terminations.", "The slab is bare and stoichiometric. A learned potential (PET-OMat) chose its cut.", "The remaining notes are on the crystal's structure and ground state.", "r²SCAN binds monovalent Cu in oxides too weakly against divalent Cu and the metal, by about 0.1 eV for each Cu atom in our test against measurement. So it makes Cu₂O unstable against CuO and Cu, though the real one is stable.", "Without a U, the gap in r²SCAN+rVV10 of a compound with moments on an open d shell can be several times too narrow.", "r²SCAN+rVV10 can choose the wrong magnetic order, or give one to a crystal that really has none."], "caution": "Some of these results are doubtful; see the notes after them.", "structure": {"cell": {"a": 7.559, "b": 8.784, "c": 10.204, "alpha": 98.8, "beta": 90.23, "gamma": 100.88}, "sites": [["N", "2i", 0.0003, 0.5928, 0.314], ["N", "2i", 0.3706, 0.7645, 0.3137], ["H", "2i", 0.0278, 0.1874, 0.7319], ["H", "2i", 0.0627, 0.452, 0.7764], ["H", "2i", 0.0695, 0.4757, 0.6237], ["H", "2i", 0.1003, 0.9536, 0.5026], ["H", "2i", 0.1501, 0.2441, 0.5939], ["H", "2i", 0.1536, 0.7737, 0.5251], ["H", "2i", 0.265, 0.0373, 0.8136], ["H", "2i", 0.2802, 0.5375, 0.9549], ["H", "2i", 0.2848, 0.7941, 0.966], ["H", "2i", 0.3192, 0.1339, 0.4172], ["H", "2i", 0.3752, 0.9336, 0.0724], ["H", "2i", 0.3685, 0.5785, 0.8216], ["H", "2i", 0.3947, 0.8103, 0.7041], ["H", "2i", 0.4276, 0.3074, 0.8021], ["Cu", "1a", 0, 0, 0], ["Cu", "2i", 0.2484, 0.5449, 0.3152], ["C", "2i", 0.0225, 0.2438, 0.6443], ["C", "2i", 0.1034, 0.2328, 0.2053], ["C", "2i", 0.1328, 0.8456, 0.45], ["C", "2i", 0.1667, 0.3012, 0.0783], ["C", "2i", 0.3011, 0.8849, 0.3764], ["C", "2i", 0.3873, 0.0554, 0.7598], ["C", "2i", 0.3817, 0.0396, 0.3693], ["C", "2i", 0.444, 0.524, 0.5612], ["C", "2i", 0.4607, 0.9299, 0.6989], ["C", "2i", 0.4771, 0.2062, 0.753], ["O", "2i", 0.0295, 0.0899, 0.1887], ["O", "2i", 0.1312, 0.2071, 0.9708], ["O", "2i", 0.1292, 0.3199, 0.3155], ["O", "2i", 0.2465, 0.4405, 0.0908], ["O", "2i", 0.2764, 0.6015, 0.8842], ["O", "2i", 0.2764, 0.9007, 0.0081], ["O", "2i", 0.2971, 0.5613, 0.5405], ["O", "2i", 0.4883, 0.4777, 0.3253]], "relaxed_in": "r²SCAN+rVV10", "starting_structure": "a measured one from the Crystallography Open Database", "slab": {"atoms": 213, "thickness_A": 22.3, "surface_cell": {"a": 8.78, "b": 10.2, "gamma": 98.8}}}, "values": {"mean_surface_energy_J_per_m2": null, "ionisation_energy_eV": null, "electron_affinity_eV": null}, "ground_state": {"method": "r²SCAN+rVV10", "program": "dft", "energy_above_hull_meV_per_atom": 167, "magnetic_order": "ferrimagnetic", "kind_of_order_is_decided_in_this_method": false}, "notes_on_the_results": {"notes": ["Those differ slightly, which adds to the error of any difference between the runs, and can by itself fail a check.", "As cut, the slab has an electric field inside, from a polar cut or from charge that passes between its sides, and it wasn't relaxed. Another termination of this face needn't have one. Such a field tilts a slab's levels, and makes its energy depend on its thickness. So its figures are unreliable, and none is given as a value.", "The remaining notes are on the crystal's structure and ground state.", "The magnetic order is undecided, since the lowest states are too close to rank with confidence."], "on_the_method": {"known_error": "None applies, since it gives no value."}}, "run_times": {"this_property": ["The learned potential PET-OMat, first guess at the structure, which DFT may not use (71 atoms): 36 s on 4 vCPUs (AMD EPYC).", "The learned potential PET-OMat, screening and relaxations of candidate slabs, 8 runs: from 8 s (at most 96 atoms) to 26 min (at most 200 atoms, 9 faces) on 16 vCPUs (AMD EPYC), summing to 55 min.", "r²SCAN+rVV10 relaxation in a fixed cell, 3 runs (spin-polarised, cell with vacuum): from 5.8 min (142 atoms, 4 k-points, 16 steps) to 44 min (213 atoms, 9 k-points, 23 steps) on 16 vCPUs (Intel Xeon), summing to 56 min.", "r²SCAN+rVV10 single point, 14 runs (spin-polarised): from 18 s (71 atoms, 16 k-points) to 12 min (213 atoms, 16 k-points, cell with vacuum) on 16 vCPUs, summing to 39 min.", "r²SCAN+rVV10 single point, 2 runs (213 atoms, 42 k-points, spin-polarised, cell with vacuum): 7.7 to 27 min each on 32 vCPUs.", "r²SCAN+rVV10 relaxation in a fixed cell (142 atoms, 6 k-points, spin-polarised, cell with vacuum, 40 steps): 2.2 h on 16 vCPUs (Intel Xeon).", "r²SCAN+rVV10 single point with band energies, 2 runs (spin-polarised): 20 s (71 atoms, 12 k-points, bands at 1 k-point) and 8.3 min (213 atoms, 16 k-points, bands at 20 k-points, cell with vacuum) on 16 vCPUs.", "HSE06 single point with band energies (71 atoms, 12 k-points, bands at 5 k-points, spin-polarised): 1.7 min on 32 vCPUs (Intel Xeon).", "Together these used 98 vCPU-hours.", "These runs were for 6 cuts of its faces together."]}}